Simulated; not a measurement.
{"formula": "BiTiNbO6", "space_group": "P1", "property": "Seebeck coefficient against doping and temperature", "of": {"carriers": "holes"}, "method": {"name": "Boltzmann equation at a constant relaxation time, on HSE06's bands with spin–orbit coupling, as our own script fitted them to its levels and r²SCAN's", "program": "The DFT code and BoltzTraP2 26.3.1", "known_error": "In our only tests with gaps over 1 eV in r²SCAN, on three oxides and TiCoSb, whose gaps reach 2.2 eV, it fell short of all 14 measured coefficients, typically by a third."}, "notes": ["BoltzTraP2 interpolated the bands from 568 k-points that symmetry leaves distinct, and misses further points near the edges by about 1 meV.", "Each mass is that of one parabolic band with as many holes and the same conductivity or Seebeck coefficient.", "The values without an axis are for grains of all orientations side by side. In so low a symmetry the axes are the conductivity's principal ones, which are found anew at each doping and temperature.", "While one sign of carrier conducts, the coefficient depends on how the relaxation time changes with energy, and not on its length. The second set of values has scattering in proportion to the density of states, which in doped crystals missed measurements by more, nearly always falling short, and sometimes had the wrong sign.", "The highest power factor is sought among the dopings of 10¹⁷ to 10²¹ per cm³ that give the coefficient the carriers' own sign, and leave the Fermi level within 0.5 eV of the gap.", "Doping only moves the Fermi level in the static crystal's bands, which is crude at 10²¹ per cm³. Phonon drag and polarons are left out, and whether the crystal can be so doped or so heated isn't calculated.", "The remaining notes are on the crystal's structure and ground state.", "With spin–orbit coupling a gap in r²SCAN is usually too narrow, so it needn't be nearer the real one than the gap without."], "values": {"net_doping_per_cm3": [1e+18, 1e+19, 1e+20, 1e+21], "seebeck_coefficient_microvolt_per_K": {"300 K": [665, 468, 273, 93], "600 K": [730, 532, 333, 136], "900 K": [759, 560, 362, 162]}, "seebeck_coefficient_with_scattering_by_density_of_states_microvolt_per_K": {"300 K": [593, 397, 214, 75], "600 K": [695, 497, 301, 118], "900 K": [740, 542, 345, 154]}, "seebeck_coefficient_by_axis_microvolt_per_K": {"best conducting": {"300 K": [662, 464, 270, 86], "600 K": [720, 521, 323, 122], "900 K": [744, 546, 347, 144]}, "second": {"300 K": [670, 472, 278, 99], "600 K": [738, 540, 342, 146], "900 K": [770, 572, 373, 179]}, "third": {"300 K": [676, 478, 287, 119], "600 K": [766, 567, 370, 177], "900 K": [797, 599, 400, 196]}}, "conductivity_over_relaxation_time_1e18_per_ohm_m_s": {"300 K": [0.019, 0.19, 1.9, 17], "600 K": [0.016, 0.16, 1.6, 14], "900 K": [0.014, 0.14, 1.3, 12]}, "conductivity_over_relaxation_time_by_axis_1e18_per_ohm_m_s": {"best conducting": {"300 K": [0.039, 0.39, 3.9, 34], "600 K": [0.032, 0.32, 3.1, 27], "900 K": [0.025, 0.25, 2.5, 21]}, "second": {"300 K": [0.011, 0.11, 1.1, 10], "600 K": [0.0098, 0.098, 0.98, 9.1], "900 K": [0.0087, 0.086, 0.86, 8.0]}, "third": {"300 K": [0.0067, 0.067, 0.66, 6.8], "600 K": [0.0069, 0.069, 0.69, 7.1], "900 K": [0.0069, 0.069, 0.69, 6.9]}}, "fermi_level_below_the_valence_band_top_eV": {"300 K": [-0.13, -0.07, 0.0, 0.09], "600 K": [-0.32, -0.2, -0.08, 0.07], "900 K": [-0.53, -0.35, -0.17, 0.03]}, "conductivity_mass_in_electron_masses": {"300 K": [1.5, 1.5, 1.5, 1.6], "600 K": [1.7, 1.7, 1.8, 2.0], "900 K": [2.1, 2.1, 2.1, 2.3]}, "seebeck_mass_in_electron_masses": {"300 K": [3.8, 3.8, 3.8, 3.3], "600 K": [3.1, 3.1, 3.1, 2.7], "900 K": [2.6, 2.6, 2.6, 2.3]}, "highest_power_factor_over_relaxation_time_1e10_W_per_m_K2_s": {"300 K": 19, "600 K": 29, "900 K": 33}, "doping_at_that_power_factor_per_cm3": {"300 K": 4e+20, "600 K": 6e+20, "900 K": 7e+20}, "seebeck_coefficient_at_that_power_factor_microvolt_per_K": {"300 K": 160, "600 K": 182, "900 K": 192}, "gap_of_these_bands_eV": 3.4}, "structure": {"cell": {"a": 5.286, "b": 6.944, "c": 7.569, "alpha": 67.96, "beta": 69.97, "gamma": 81.75}, "sites": [["Bi", "1a", 0, 0, 0], ["Bi", "1a", 0.4645, 0.9902, 0.5027], ["Ti", "1a", 0.0103, 0.3565, 0.2367], ["Ti", "1a", 0.5243, 0.3655, 0.7208], ["Nb", "1a", 0.4336, 0.5996, 0.2819], ["Nb", "1a", 0.9295, 0.5887, 0.7968], ["O", "1a", 0.0111, 0.849, 0.7804], ["O", "1a", 0.1565, 0.6586, 0.1667], ["O", "1a", 0.1975, 0.3765, 0.9472], ["O", "1a", 0.2458, 0.5778, 0.5661], ["O", "1a", 0.2853, 0.2934, 0.3489], ["O", "1a", 0.4188, 0.1124, 0.739], ["O", "1a", 0.5664, 0.8641, 0.188], ["O", "1a", 0.6477, 0.6586, 0.6898], ["O", "1a", 0.7082, 0.4281, 0.4384], ["O", "1a", 0.7355, 0.5167, 0.0835], ["O", "1a", 0.7966, 0.2865, 0.8293], ["O", "1a", 0.8782, 0.0978, 0.3176]], "relaxed_in": "r²SCAN", "starting_structure": "a calculated one from the Materials Project"}, "ground_state": {"method": "r²SCAN", "program": "dft", "energy_above_hull_meV_per_atom": 10, "magnetic_order": "none"}, "notes_on_the_results": {"notes": ["The bands are r²SCAN's, corrected by a fit to HSE06's own levels at 52 k-points. Near the edges the fit misses a point that is left out of it by about 10 meV, on average.", "The bands have a gap of 3.40 eV, against a gap of 2.64 eV in r²SCAN with spin–orbit coupling.", "Within 0.3 eV of their top, the valence bands have maxima at a point near k = (0.14, 0.28, 0.45) (2 valleys) and at the zone-boundary point k = (0, 0.5, 0) (one valley, in one spin–orbit branch, 0.03 eV lower). Here k is in the reciprocal axes of the conventional cell. Near the conduction band's bottom the fit misses one of HSE06's own levels by 41 meV. Valleys with a barrier of under 15 meV between them count as one. Where the coupling parts the spins, a valley that is named for a point may lie beside it.", "The remaining notes are on the crystal's structure and ground state.", "Without spin–orbit coupling, a wide gap in r²SCAN of an oxide of Bi is typically within about 10% of the measured edge of absorption."]}, "run_times": {"this_property": ["r²SCAN+SOC single point with band energies, 10 runs (18 atoms, 45 k-points): from 26 s (bands at 10 k-points) to 85 s (bands at 88 k-points) on 16 vCPUs (AMD EPYC), summing to 9.1 min.", "Gaussian-process model of a hybrid's correction to the bands, 4 runs: 3 to 6 s each on 4 vCPUs (AMD EPYC), summing to 18 s.", "HSE06+SOC single point with band energies, 3 runs (18 atoms, 18 k-points, light settings): from 2.8 min to 4.3 min (both of those: bands at 12 k-points) on 16 vCPUs (AMD EPYC), summing to 11 min.", "BoltzTraP2, band interpolation and Boltzmann transport (18 atoms, 16 bands, 568 irreducible k-points): 11 s on 4 vCPUs (AMD EPYC).", "BoltzTraP2, band interpolation and search for valleys (18 atoms, 16 bands, 568 irreducible k-points): 6 s on 4 vCPUs (AMD EPYC).", "Together these used 5.5 vCPU-hours."]}}